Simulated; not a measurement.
{"formula": "SrIrIO6", "space_group": "P312", "property": "Bader charges", "method": {"name": "r²SCAN, with Bader's analysis of the density", "program": "our DFT code", "known_error": "In our tests on over 100 crystals, our DFT code's and VASP's mean charges of an element differed by 0.01 e in the median, and by about 0.3 e at most, in perchlorates, where our DFT code's match a calculation with all the electrons."}, "notes": ["A Bader charge is not an oxidation state: in a salt it's usually smaller, and in an alloy it also counts how the atoms share the space.", "Our own script averages the atoms' charges, and gives any maximum of the density on a bond between two like atoms of a non-metal or metalloid to those atoms.", "The values leave out spin–orbit coupling.", "The remaining notes are on the crystal's structure and ground state.", "In our tests on compounds of Rh, Ir, Pd, Pt or Au with oxygen or a halogen, the gap in r²SCAN was typically 30 to 50% narrower than HSE06's, which may itself be too wide.", "With spin–orbit coupling a gap in r²SCAN is usually too narrow, so it needn't be nearer the real one than the gap without."], "structure": {"cell": {"a": 5.273, "c": 5.343}, "sites": [["Sr", "1a", 0, 0, 0], ["Ir", "1d", "1/3", "2/3", 0.5], ["I", "1f", "2/3", "1/3", 0.5], ["O", "6l", 0.3724, 0.011, 0.6993]], "relaxed_in": "r²SCAN", "starting_structure": "a calculated one from the Alexandria database"}, "values": {"mean_charges_e": {"Sr": 1.72, "Ir": 1.63, "I": 3.25, "O": -1.1}, "mean_basin_volumes_Å3": {"Sr": 17.7, "Ir": 13.5, "I": 9.8, "O": 14.6}}, "ground_state": {"method": "r²SCAN", "program": "our DFT code", "energy_above_hull_meV_per_atom": 65, "magnetic_order": "none"}, "run_times": {"this_property": ["Our DFT code, r²SCAN single point with Bader charges (9 atoms, 7×7×7 k-mesh): 27 s on 4 vCPUs (Intel Xeon)."]}}